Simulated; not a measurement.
{"formula": "Zr2AuZn", "space_group": "I4/mmm", "property": "magnetic ground state among collinear orders", "method": {"name": "r²SCAN", "program": "dft", "known_error": "On metals with no moment on V to Ni or in an f shell in our tests, it told rightly whether a magnet has a net moment or is an antiferromagnet in 4 of 7, gave moments to 7 of 18 that have no magnetic order, and made weak magnets' moments several times too large. Its competing phases and elements may have used any of our builds. Put on one zero, their energies agreed within 0.13 meV per atom in nine of ten, but about one magnetic run in fifty ended in another state."}, "notes": ["The moments are spins alone, and a site's is that within a sphere whose radius is about 0.4 of its atom's shortest bond.", "The values with spin–orbit coupling rest on a further run, with no atom moved and the spins started along c. All the others leave it out."], "caution": "Some of these results are doubtful; see the notes after them.", "structure": {"cell": {"a": 4.31, "c": 8.188}, "sites": [["Zr", "4d", 0, 0.5, 0.25], ["Au", "2a", 0, 0, 0], ["Zn", "2b", 0, 0, 0.5]], "relaxed_in": "r²SCAN", "starting_structure": "a calculated one from the Alexandria database"}, "values": {"magnetic_order": "antiferromagnetic", "kind_of_order_is_decided_in_this_method": true, "net_moment_μB_per_formula_unit": 0.0, "site_moments_μB": {"Zr": [0.35, -0.35]}, "with_spin_orbit": {"sizes_of_spin_moments_μB": {"Zr": 0.34}}, "without_it_on_the_same_k_points": {"sizes_of_spin_moments_μB": {"Zr": 0.35}}, "list_of_orders": [{"order": "parallel spins", "energy_meV_per_magnetic_atom": 0}, {"order": "the ground state's order (spins opposed in half of the Zr–Zr pairs at 3.08 Å and none at 4.05 Å)", "energy_meV_per_magnetic_atom": 1.3}, {"order": "spins opposed in none of the Zr–Zr pairs at 3.08 Å and all at 4.05 Å", "energy_meV_per_magnetic_atom": 2.9}, {"order": "spins opposed in half of the Zr–Zr pairs at 3.08 Å and half at 4.05 Å", "energy_meV_per_magnetic_atom": 6.3}]}, "ground_state": {"method": "r²SCAN", "program": "dft", "energy_above_hull_meV_per_atom": 64}, "notes_on_the_results": {"notes": ["By their coarse meshes of k-points, the list's energies can be several meV off.", "Spins are opposed in half of the Zr–Zr pairs at 3.05 Å and in none at 4.09 Å. The spins form (100) layers 2.2 Å apart, two up and two down. DFT often gives a metal weak moments that the real one lacks, so this one's may not be real.", "This is the lowest state found from ten collinear starts. The list's distances and energies, per Zr, are from rougher runs with fewer k-points, on the structure relaxed from parallel spins. With the two compared states relaxed and with the full k-points, this state lies 5.6 meV per Zr below parallel spins. The list leaves out the state without moments, which lies at +15.3.", "In its magnetic order, a distortion shifts atoms by up to 0.03 Å, which is averaged out in the structure that is given."]}}